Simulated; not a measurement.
{"formula": "SrAcTcN4", "space_group": "P2_1/m", "property": "band gap", "method": {"name": "HSE06, without phonons or spin–orbit coupling, but for the values that name the coupling", "program": "dft", "known_error": "In our tests on 150 semiconductors to which it gave 1 to 4 eV, HSE06 missed the measured gap by 0.3 eV on average, and was up to about 1 eV too narrow in ionic ones."}, "notes": ["HSE06's band edges were sought on its k-mesh, at points where the ground state's bands lie at or near their edges, and where its own levels pointed to a narrower gap. So a place that symmetry doesn't fix is usually taken from those bands, and is only rough.", "The change that spin–orbit coupling makes to the gap is from HSE06 made self-consistent with it.", "Coordinates of k are in the reciprocal axes of the conventional cell."], "values": {"band_gap_eV": 2.97, "gap_type": "indirect", "valence_top_at": "near k = (0.5, 0.22, 0.01)", "conduction_bottom_at": "Γ", "least_direct_gap_eV": 3.09, "least_direct_gap_at": "Γ", "band_gap_with_spin_orbit_eV": 2.96, "least_direct_gap_with_spin_orbit_eV": 3.09}, "structure": {"cell": {"a": 6.101, "b": 5.793, "c": 7.428, "beta": 105.4}, "sites": [["Sr", "2e", 0.2298, 0.25, 0.4473], ["Ac", "2e", 0.2784, 0.25, 0.9611], ["Tc", "2e", 0.7309, 0.25, 0.7882], ["N", "2e", 0.8831, 0.25, 0.0321], ["N", "2e", 0.9399, 0.25, 0.6566], ["N", "4f", 0.4537, 0.5029, 0.254]], "relaxed_in": "r²SCAN", "starting_structure": "a calculated one from the Alexandria database"}, "ground_state": {"method": "r²SCAN", "program": "dft", "energy_above_hull_meV_per_atom": 0, "band_gap_eV": 2.29, "band_gap_with_spin_orbit_eV": 2.28, "magnetic_order": "none"}, "run_times": {"this_property": ["HSE06 single point with band energies, 2 runs (14 atoms): 13 s (18 k-points, bands at 1 k-point) and 30 s (40 k-points, bands at 7 k-points) on 16 vCPUs (AMD EPYC).", "HSE06+SOC single point with band energies (14 atoms, 18 k-points, bands at 1 k-point): 4.9 min on 32 vCPUs (AMD EPYC).", "Together these used 2.8 vCPU-hours."]}}